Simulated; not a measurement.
{"formula": "Tl2AgPSe4", "space_group": "I-4", "property": "band gap", "method": {"name": "HSE06, without phonons or spin–orbit coupling, but for the values that name the coupling", "program": "dft", "known_error": "In our tests on 80 compounds of Cu or Ag, HSE06 missed the measured gap by 0.35 eV on average, and was usually too narrow."}, "notes": ["The change that spin–orbit coupling makes to the gap is from HSE06 made self-consistent with it.", "Coordinates of k are in the reciprocal axes of the conventional cell."], "structure": {"cell": {"a": 7.602, "c": 7.704}, "sites": [["Tl", "2a", 0, 0, 0], ["Tl", "2c", 0, 0.5, 0.25], ["Ag", "2b", 0, 0, 0.5], ["P", "2d", 0, 0.5, 0.75], ["Se", "8g", 0.1463, 0.2973, 0.5989]], "relaxed_in": "r²SCAN+rVV10", "starting_structure": "a calculated one from the Alexandria database"}, "values": {"band_gap_eV": 1.76, "gap_type": "indirect, but nearly direct", "valence_top_at": "zone-boundary point k = (0, 0, 1)", "conduction_bottom_at": "zone-boundary point k = (0.5, 0.5, 0.5)", "least_direct_gap_eV": 1.77, "least_direct_gap_at": "zone-boundary point k = (0.5, 0.5, 0.5)", "band_gap_with_spin_orbit_eV": 1.65, "gap_type_with_spin_orbit": "direct, or nearly so", "least_direct_gap_with_spin_orbit_eV": 1.65}, "ground_state": {"method": "r²SCAN+rVV10", "program": "dft", "energy_above_hull_meV_per_atom": 44, "band_gap_eV": 1.22, "band_gap_with_spin_orbit_eV": 1.14, "magnetic_order": "none"}, "run_times": {"this_property": ["HSE06 single point with band energies, 2 runs (8 atoms): 23 s (3×3×3 k-mesh, bands at 2 k-points) and 42 s (4×4×4 k-mesh, bands at 4 k-points) on 16 vCPUs (Intel Xeon).", "HSE06+SOC single point with band energies (8 atoms, 3×3×3 k-mesh, bands at 2 k-points): 2.7 min on 16 vCPUs (Intel Xeon).", "Together these used 60 vCPU-minutes."]}}